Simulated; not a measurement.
{"formula": "C7H13Cl3HgN2", "space_group": "Cc", "property": "band gap", "method": {"name": "HSE06, without phonons or spin–orbit coupling, but for the values that name the coupling", "program": "dft", "known_error": "In our tests on ten ionic halides to which it gave 4 to 6 eV, HSE06 was 1.1 to 2.6 eV narrower than the measured band gap."}, "notes": ["The change that spin–orbit coupling makes to the gap is from HSE06 made self-consistent with it.", "Coordinates of k are in the reciprocal axes of the conventional cell."], "values": {"band_gap_eV": 4.48, "gap_type": "direct", "valence_top_at": "Γ", "conduction_bottom_at": "Γ", "least_direct_gap_eV": 4.48, "band_gap_with_spin_orbit_eV": 4.48, "gap_type_with_spin_orbit": "indirect, but nearly direct", "least_direct_gap_with_spin_orbit_eV": 4.5}, "structure": {"cell": {"a": 16.46, "b": 10.576, "c": 7.331, "beta": 108.63}, "sites": [["N", "4a", 0, 0.1348, 0], ["N", "4a", 0.1068, 0.2012, 0.9151], ["H", "4a", 0.0216, 0.3341, 0.9807], ["H", "4a", 0.0193, 0.0643, 0.4797], ["H", "4a", 0.0953, 0.2695, 0.5598], ["H", "4a", 0.1587, 0.0204, 0.8754], ["H", "4a", 0.1429, 0.3828, 0.8777], ["H", "4a", 0.1885, 0.174, 0.6381], ["H", "4a", 0.1858, 0.4632, 0.6055], ["H", "4a", 0.2108, 0.3576, 0.4442], ["H", "4a", 0.2293, 0.2746, 0.9609], ["H", "4a", 0.2797, 0.3698, 0.6853], ["H", "4a", 0.3663, 0.3651, 0.4052], ["H", "4a", 0.4157, 0.2786, 0.6205], ["H", "4a", 0.4161, 0.4473, 0.6253], ["Hg", "4a", 0.3849, 0.0729, -0.0088], ["C", "4a", 0.0402, 0.2376, 0.9682], ["C", "4a", 0.0414, 0.0295, 0.9631], ["C", "4a", 0.109, 0.0712, 0.9109], ["C", "4a", 0.1621, 0.2671, 0.6531], ["C", "4a", 0.1646, 0.2874, 0.8604], ["C", "4a", 0.2129, 0.3704, 0.5933], ["C", "4a", 0.419, 0.3641, 0.5407], ["Cl", "4a", 0.2878, 0.0886, 0.3131], ["Cl", "4a", 0.4026, 0.2972, 0.0384], ["Cl", "4a", 0.497, 0.0449, 0.7758]], "relaxed_in": "r²SCAN+rVV10", "starting_structure": "a measured one from the Crystallography Open Database"}, "ground_state": {"method": "r²SCAN+rVV10", "program": "dft", "energy_above_hull_meV_per_atom": 170, "band_gap_eV": 3.6, "band_gap_with_spin_orbit_eV": 3.59, "magnetic_order": "none"}, "notes_on_the_results": {"notes": ["The valence bands are as high at the zone-boundary point k = (1, 0, 0), to within 0.01 eV.", "The remaining notes are on the crystal's structure and ground state.", "Its volume ends 7% smaller than in the measured structure from which it began. The calculation leaves out thermal and zero-point expansion."]}, "run_times": {"this_property": ["HSE06 single point with band energies, 2 runs (52 atoms, 9 k-points): 57 s (bands at 2 k-points) and 66 s (bands at 5 k-points) on 16 vCPUs (AMD EPYC).", "HSE06+SOC single point with band energies (52 atoms, 9 k-points, bands at 2 k-points): 4.8 min on 32 vCPUs (AMD EPYC).", "Together these used 3.1 vCPU-hours."]}}